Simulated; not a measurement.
{"formula": "Rh4SiSb3", "space_group": "Pm", "property": "relaxed structure and formation energy", "method": {"name": "r²SCAN", "program": "dft", "known_error": "On compounds other than oxides and halides in our tests, it missed measured formation enthalpies by 0.06 eV per atom and volumes by 1.6% on average. Its competing phases and elements may have used any of our builds. Put on one zero, their energies agreed within 0.13 meV per atom in nine of ten, but about one magnetic run in fifty ended in another state."}, "notes": ["A learned potential took the relaxation's first steps, and DFT finished it. No distortion of lower symmetry was looked for, except any that an order of spins or orbitals brings, so the crystal may be unstable against one.", "The values with spin–orbit coupling rest on a further run, with no atom moved. All the others leave it out.", "The hull is built from a list of measured and predicted phases of these elements, in the same method. Most of those were relaxed by a learned potential and then loosely by DFT, which in a few left the potential's cell as it was.", "In our tests the cohesive energies of 22 transition metals missed by 0.4 eV per atom on average, and a compound carries its elements' errors in proportion.", "The states at the Fermi level are averaged over about 0.1 eV.", "A label such as Rh1 counts that element's sites, in the structure's order.", "The formation energy is relative to fcc Rh, diamond Si and rhombohedral Sb.", "Our list of phases has no other structure of this formula, so none was compared."], "structure": {"cell": {"a": 5.825, "b": 3.773, "c": 6.364, "beta": 90.47}, "sites": [["Rh", "1a", 0, 0, 0], ["Rh", "1a", 0.4854, 0, 0.8687], ["Rh", "1b", 0.0049, 0.5, 0.366], ["Rh", "1b", 0.4778, 0.5, 0.4581], ["Si", "1a", 0.2849, 0, 0.2666], ["Sb", "1a", 0.789, 0, 0.5794], ["Sb", "1b", 0.1823, 0.5, 0.7656], ["Sb", "1b", 0.6766, 0.5, 0.0902]], "relaxed_in": "r²SCAN", "before_relaxation": {"source": "a calculated one from the Open Quantum Materials Database", "space_group": "Pm", "cell": {"a": 5.882, "b": 3.791, "c": 6.403, "beta": 90.54}, "sites": [["Rh", "1a", 0, 0, 0], ["Rh", "1a", 0.4858, 0, 0.8699], ["Rh", "1b", 0.0069, 0.5, 0.3666], ["Rh", "1b", 0.4787, 0.5, 0.4605], ["Si", "1a", 0.285, 0, 0.2684], ["Sb", "1a", 0.7895, 0, 0.5804], ["Sb", "1b", 0.1827, 0.5, 0.767], ["Sb", "1b", 0.6771, 0.5, 0.0916]]}}, "values": {"formation_energy_eV_per_atom": -0.566, "energy_above_hull_meV_per_atom": 59, "cohesive_energy_eV_per_atom": 4.82, "band_gap_eV": 0.0, "states_at_fermi_level_per_eV_per_atom": 0.34, "unenhanced_sommerfeld_coefficient_mJ_per_K2_per_mol_of_atoms": 0.8, "density_g_per_cm3": 9.56, "volume_Å3_per_atom": 17.49, "magnetic_order": "none", "formation_energy_with_spin_orbit_eV_per_atom": -0.559, "band_gap_with_spin_orbit_eV": 0.0, "states_at_fermi_level_with_spin_orbit_per_eV_per_atom": 0.34, "dimensions_of_bonding": 3, "is_polar": true, "nearest_neighbours_Å": {"Rh–Si": 2.36, "Rh–Sb": 2.56}, "neighbours": {"Rh1": "1 Si at 2.36 Å, 5 Sb (2 at 2.63, 2 at 2.73 and 1 at 2.94 Å) and 4 Rh (1 at 2.96, 2 at 3.00 and 1 at 3.11 Å)", "Rh2": "5 Sb (1 at 2.56, 2 at 2.60 and 2 at 2.66 Å), 1 Si at 2.80 Å and 4 Rh (1 at 2.96, 1 at 3.11 and 2 at 3.22 Å)", "Rh3 and Rh4": "2 Si at 2.51 to 2.58 Å, 4 Sb at 2.59 to 2.74 Å and 4 Rh at 2.81 to 3.22 Å", "Si": "6 Rh at 2.36 to 2.80 Å and 2 Sb at 3.17 Å", "Sb1": "6 Rh at 2.56 to 2.94 Å and 2 Sb at 3.19 Å", "Sb2": "6 Rh at 2.62 to 2.74 Å and 2 Sb at 3.19 Å", "Sb3": "6 Rh at 2.59 to 2.73 Å and 2 Si at 3.17 Å"}, "shortest_distances_of_other_pairs_Å": {"Si–Si": 3.77}, "lowest_mixture_of_other_formulas": [{"formula": "RhSb", "space_group": "Pnma", "share_of_atoms": 0.5, "formation_energy_eV_per_atom": -0.524, "structure_is_from": "the Materials Project"}, {"formula": "Rh3Si2", "space_group": "P-3m1", "share_of_atoms": 0.312, "formation_energy_eV_per_atom": -0.858, "structure_is_from": "the Materials Project"}, {"formula": "RhSb2", "space_group": "P2_1/c", "share_of_atoms": 0.188, "formation_energy_eV_per_atom": -0.505, "structure_is_from": "the Materials Project"}], "energy_above_that_mixture_meV_per_atom": 59}, "notes_on_the_results": {"notes": ["No lower state came from starting with parallel spins."]}, "run_times": {"relaxation_and_ground_state": ["The learned potential PET-MAD, first guess at the structure, which DFT may not use (8 atoms): 9 s on 4 vCPUs (AMD EPYC).", "r²SCAN single point, 4 runs (8 atoms): from 12 s (216 k-points, light settings) to 30 s (216 k-points, spin-polarised, light settings) on 4 vCPUs (AMD EPYC), summing to 91 s.", "r²SCAN single point (8 atoms, 648 k-points): 8 s on 16 vCPUs (AMD EPYC).", "r²SCAN relaxation (8 atoms, 280 k-points, 7 steps): 14 s on 16 vCPUs (AMD EPYC).", "r²SCAN single point with band energies (8 atoms, 320 k-points, bands at 435 k-points): 16 s on 16 vCPUs (AMD EPYC).", "r²SCAN single point with density of states (8 atoms, 144 k-points, 1,152-point k-mesh for the density of states): 14 s on 16 vCPUs (AMD EPYC).", "r²SCAN+SOC single point with density of states (8 atoms, 144 k-points, 1,152-point k-mesh for the density of states): 43 s on 16 vCPUs (AMD EPYC).", "Together these used 32 vCPU-minutes."]}}